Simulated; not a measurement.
{"formula": "Co3Ge", "space_group": "Fm-3m", "property": "plasma frequency and Fermi velocity", "method": {"name": "r²SCAN", "program": "The DFT code and BoltzTraP2 26.3.1", "known_error": "In our tests on 28 metals, its plasma frequencies missed the measured ones by 13% in the median and were mostly too high, most of all in the magnets Fe and FeSn, at 1.7 and 2.6 times the measured."}, "notes": ["BoltzTraP2 interpolated the bands from 165 irreducible k-points. The sums over the Fermi surface are at 300 K, without spin–orbit coupling. The plasma frequency is Drude's, unscreened. All electrons are taken to have one mean free path λ, which isn't calculated. Correlations that make electrons heavier are left out.", "These are the figures of the magnetic order that is given, and can change much with that order.", "The remaining notes are on the crystal's structure and ground state.", "r²SCAN puts the magnetic metals Cr, Fe and Co too low in energy beside many of their compounds, so one that has been made can seem unstable, most of all where that element is among its competing phases.", "r²SCAN can give a metal moments that are too large, or that the real one lacks, and can choose the wrong order."], "caution": "The crystal's structure or ground state is in some doubt; see the notes after the results.", "structure": {"cell": {"a": 5.652}, "sites": [["Co", "4a", 0, 0, 0], ["Co", "8c", 0.25, 0.25, 0.25], ["Ge", "4b", 0.5, 0.5, 0.5]], "relaxed_in": "r²SCAN", "starting_structure": "a calculated one from the Open Quantum Materials Database"}, "values": {"plasma_frequency_eV": 6.41, "rms_fermi_velocity_1e5_m_per_s": 4.85, "resistivity_times_mean_free_path_1e-16_ohm_m2": 7.8, "spin_polarisation_of_current_percent": 75}, "ground_state": {"method": "r²SCAN", "program": "dft", "energy_above_hull_meV_per_atom": 34, "magnetic_order": "ferromagnetic"}, "notes_on_the_results": {"notes": ["The mean plasma frequency is 6.01 eV for the majority spin and 2.25 eV for the minority spin, which add in squares. In these sums the two spins have 0.17 and 0.59 states per eV and atom, with root-mean-square velocities of 9.63 and 1.93 × 10⁵ m/s. With one relaxation time, the current's spin polarisation is 75%, in favour of the majority spin.", "The remaining notes are on the crystal's structure and ground state.", "Learned potentials relaxed some other structures of this formula and put them higher, and DFT didn't calculate them, so one may still be lower."]}, "run_times": {"this_property": ["r²SCAN single point with band energies, 3 runs (4 atoms, 17×17×17 k-mesh, spin-polarised): from 14 s (bands at 72 k-points) to 24 s (bands at 320 k-points) on 4 vCPUs (AMD EPYC), summing to 54 s.", "BoltzTraP2, band interpolation and Boltzmann transport, 2 runs (4 atoms, 10 bands): 18 s (165 irreducible k-points) and 21 s (72 irreducible k-points) on 4 vCPUs (AMD EPYC).", "Together these used 6.2 vCPU-minutes."]}}